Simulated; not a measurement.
{"formula": "Y3Ag4AlS8", "space_group": "C2/m", "property": "Bader charges", "method": {"name": "r²SCAN+rVV10, with Bader's analysis of the density", "program": "our DFT code", "known_error": "In our tests on over 100 crystals, our DFT code's and VASP's mean charges of an element differed by 0.01 e in the median, and by about 0.3 e at most, in perchlorates, where our DFT code's match a calculation with all the electrons."}, "notes": ["Sites are numbered by element in the order of the structure's list, and are given only where an element's atoms differ by 0.05 e or more.", "A Bader charge is not an oxidation state: in a salt it's usually smaller, and in an alloy it also counts how the atoms share the space.", "Our own script averages the atoms' charges, and gives any maximum of the density on a bond between two like atoms of a non-metal or metalloid to those atoms.", "The remaining notes are on the crystal's structure and ground state.", "r²SCAN+rVV10 puts Cu's and Ag's filled d levels too high, so such a compound's gap is typically 0.6 to 1.1 eV too narrow, and can close."], "caution": "The crystal's structure or ground state is in some doubt; see the notes after the results.", "structure": {"cell": {"a": 13.589, "b": 7.787, "c": 8, "beta": 128.98}, "sites": [["Ag", "2a", 0, 0, 0], ["Ag", "2b", 0, 0.5, 0], ["Ag", "4e", 0.25, 0.25, 0], ["Y", "2c", 0, 0, 0.5], ["Y", "4f", 0.25, 0.25, 0.5], ["Al", "2d", 0, 0.5, 0.5], ["S", "4i", 0.2371, 0, 0.2475], ["S", "4i", 0.2531, 0, 0.7388], ["S", "8j", 0.0051, 0.2806, 0.7173]], "relaxed_in": "r²SCAN+rVV10", "starting_structure": "a calculated one from the Alexandria database"}, "values": {"mean_charges_e": {"Ag": 0.48, "Y": 2.02, "Al": 2.3, "S": -1.28}, "charges_of_unlike_sites_e": {"Ag1": 0.42, "Ag2": 0.49, "Ag3": 0.5, "S1": -1.22, "S2": -1.25, "S3": -1.33}, "mean_basin_volumes_Å3": {"Ag": 19.2, "Y": 14.2, "Al": 5.6, "S": 25.5}}, "ground_state": {"method": "r²SCAN+rVV10", "program": "our DFT code", "energy_above_hull_meV_per_atom": 89, "magnetic_order": "none"}, "notes_on_the_results": {"notes": ["The remaining notes are on the crystal's structure and ground state.", "The crystal's relaxation moved far from the starting structure."]}, "run_times": {"this_property": ["Our DFT code, r²SCAN+rVV10 single point with Bader charges (16 atoms, 5×5×5 k-mesh): 15 s on 16 vCPUs (AMD EPYC)."]}}